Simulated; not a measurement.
{"formula": "FeAlTeO6", "space_group": "P-31c", "property": "magnetic ordering temperature, exchange couplings and magnons", "method": {"name": "r²SCAN+U (U = 2.5 eV on Fe) fit to collinear orders' energies, with a classical Monte Carlo", "program": "The DFT code and UppASD 6.0.2", "known_error": "On oxides and fluorides with a U it was mostly too low, and came within a quarter of the measured ordering temperature for 7 of 9 in our first test but only 1 of 11 in a second, where it gave 0.1 to 2 times the measured one, and it was far too high for a ferromagnetic iodide."}, "notes": ["The couplings are from the energies of collinear orders, with the relaxed crystal held. 11 runs were made, in cells of up to 36 atoms. The k-meshes have 24 to 75 points.", "The magnons are from linear spin-wave theory without anisotropy.", "The Curie–Weiss temperature is much rougher than an ordering temperature, and can have the wrong sign where couplings compete.", "A coupling's neighbours are the number of such pairs that an atom of its first site has, on average.", "With the same couplings, quantum spins S would have mean-field and Curie–Weiss temperatures (S + 1)/S times as large as these classical ones.", "With a U the couplings and magnons may still be too strong. Classical spins order too low, which can hide that in the temperature.", "The values leave out spin–orbit coupling.", "The remaining notes are on the crystal's structure and ground state.", "In our tests on oxides, the gap in r²SCAN with a U missed measured ones by 0.5 eV on average, and was about as often too wide as too narrow.", "r²SCAN+U can choose the wrong magnetic order, or give one to a crystal that really has none."], "structure": {"cell": {"a": 4.926, "c": 8.771}, "sites": [["Fe", "2b", 0, 0, 0], ["Al", "2c", "1/3", "2/3", 0.25], ["Te", "2d", "2/3", "1/3", 0.25], ["O", "12i", 0.0036, 0.3493, 0.1323]], "relaxed_in": "r²SCAN+U (U = 2.5 eV on Fe)", "starting_structure": "a calculated one from the Alexandria database"}, "values": {"neel_temperature_K": 62, "mean_field_temperature_K": 79, "curie_weiss_temperature_K": -76, "model_keeps_the_order": true, "magnon_bandwidth_meV": 8.2, "fastest_magnon_speed_km_per_s": 5.3, "slowest_magnon_speed_km_per_s": 4.1, "mean_spins_with_what_they_induce_μB": {"Fe": 5.0}, "chief_couplings": [{"pair": "Fe–Fe", "distance_Å": 4.39, "neighbours": 2, "spins": "opposed", "J_meV": -0.69}, {"pair": "Fe–Fe", "distance_Å": 4.93, "neighbours": 6, "spins": "parallel", "J_meV": 0.07}, {"pair": "Fe–Fe", "distance_Å": 6.6, "neighbours": 6, "spins": "opposed", "J_meV": -3.1}]}, "ground_state": {"method": "r²SCAN+U", "program": "dft", "energy_above_hull_meV_per_atom": 70, "magnetic_order": "antiferromagnetic"}, "notes_on_the_results": {"notes": ["They are fitted to E = −Σ J e·e over pairs of unit vectors, so a positive J favours parallel spins. There are 4 couplings, out to 8.8 Å, which take in those of longer bonds. Of the couplings, 1 is too small to tell from none, and taken as none. The fit has no separate term for 2 bonds within that reach, the shortest at 6.60 Å, so their couplings are either missing or taken in by others. The fit misses the energies by 0.07 meV per spin, where those energies span 20 meV per spin.", "All of one atom's couplings add up to: Fe +20.4 meV. In such a sum each counts as positive where it favours this order. In the model, parallel spins lie 20 meV per spin above this order, with the structure held.", "In the model this order is stable against every small turn, so no spiral, canting or other order lies lower."]}, "run_times": {"this_property": ["r²SCAN+U single point, 2 runs (18 atoms, 75 k-points, spin-polarised): 14 s each on 4 vCPUs (AMD EPYC).", "r²SCAN+U single point, 9 runs (36 atoms, spin-polarised): from 8 s to 17 s (both of those: 24 k-points) on 16 vCPUs, summing to 1.8 min.", "UppASD, classical Heisenberg Monte Carlo temperature scan with the model's ground state and spin waves (2 spins and 14 couplings per cell, supercells of some thousands of spins): 22 s on 16 vCPUs (AMD EPYC).", "Together these used 36 vCPU-minutes."]}}